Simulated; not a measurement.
{"formula": "Ce4Pu3O12", "space_group": "P-1", "property": "magnetic ground state among collinear orders", "method": {"name": "r²SCAN+U (U = 1 eV on Ce and 1 eV on Pu)", "program": "dft", "known_error": "Our tests don't give its error for the magnetic order of a compound of Np or Pu, and it can choose the wrong order, or give one to a crystal that really has none."}, "notes": ["The moments are spins alone, and a site's is that within a sphere whose radius is about 0.4 of its atom's shortest bond.", "A label such as Ce1 counts that element's sites, in the structure's order.", "The values with spin–orbit coupling rest on a further run, with no atom moved and the spins started along c. All the others leave it out. A small change in Ce's spin doesn't show that the coupling matters little.", "The moments on plutonium are the spins alone, without the orbital moment, which opposes the spin and is usually as large or larger. The real moments on plutonium, and their order, may be quite different, or they may vanish.", "The electrons with a U may settle in several states, and this is the lowest that a search found in this cell. The moment on Ce is the spin alone, without the orbital moment, which opposes the spin and is usually larger."], "caution": "Some of these results are doubtful; see the notes after them.", "structure": {"cell": {"a": 6.744, "b": 6.766, "c": 6.76, "alpha": 99.26, "beta": 99.22, "gamma": 99.58}, "sites": [["Ce", "2i", 0.1395, 0.3016, 0.6022], ["Ce", "2i", 0.2993, 0.6034, 0.1383], ["Pu", "1a", 0, 0, 0], ["Pu", "2i", 0.3979, 0.8626, 0.6988], ["O", "2i", 0.0659, 0.3168, 0.9343], ["O", "2i", 0.0654, 0.9298, 0.6863], ["O", "2i", 0.1815, 0.5907, 0.4397], ["O", "2i", 0.3215, 0.9378, 0.0694], ["O", "2i", 0.418, 0.5718, 0.8206], ["O", "2i", 0.4354, 0.1718, 0.5829]], "relaxed_in": "r²SCAN+U (U = 1 eV on Ce and 1 eV on Pu)", "starting_structure": "a guess, made by putting other elements into another crystal's structure, and relaxing or resizing it with learned potentials"}, "values": {"magnetic_order": "antiferromagnetic", "kind_of_order_is_decided_in_this_method": false, "net_moment_μB_per_formula_unit": 0.0, "site_moments_μB": {"Ce1": [0.7, -0.7], "Ce2": [0.69, -0.69], "Pu1": [3.66, -3.66], "Pu2": [3.95, -3.95], "O2": [0.04, -0.04], "O4": [0.05, -0.05]}, "with_spin_orbit": {"sizes_of_spin_moments_μB": {"Ce": 0.71, "Pu": {"from": 3.45, "to": 3.74}}}, "without_it_on_the_same_k_points": {"sizes_of_spin_moments_μB": {"Ce": 0.69, "Pu": {"from": 3.66, "to": 3.95}}}, "list_of_orders": [{"order": "spins opposed in none of the Pu1–Pu2 pairs at 3.78 Å, all of the Pu2–Pu2 pairs at 3.81 Å, all at 4.09 Å, none at 5.69 Å and none of the Ce1–Ce2 pairs at 3.77 Å", "energy_meV_per_magnetic_atom": -6.3}, {"order": "spins opposed in none of the Pu1–Pu2 pairs at 3.78 Å, all of the Pu2–Pu2 pairs at 3.81 Å, all at 4.09 Å, all at 5.69 Å and none of the Ce1–Ce2 pairs at 3.77 Å", "energy_meV_per_magnetic_atom": -6.2}, {"order": "spins opposed in none of the Pu1–Pu2 pairs at 3.78 Å, all of the Pu2–Pu2 pairs at 3.81 Å, all at 4.09 Å, all at 5.69 Å and all of the Ce1–Ce2 pairs at 3.77 Å", "energy_meV_per_magnetic_atom": -6.2}, {"order": "the ground state's order (spins opposed in none of the Pu1–Pu2 pairs at 3.78 Å, all of the Pu2–Pu2 pairs at 3.81 Å, none at 4.09 Å, all at 5.69 Å and none of the Ce1–Ce2 pairs at 3.77 Å)", "energy_meV_per_magnetic_atom": -5.7}, {"order": "spins opposed in all of the Pu1–Pu2 pairs at 3.78 Å, none of the Pu2–Pu2 pairs at 3.81 Å, none at 4.09 Å, none at 5.69 Å and none of the Ce1–Ce2 pairs at 3.77 Å", "energy_meV_per_magnetic_atom": -4.4}, {"order": "spins opposed in all of the Pu1–Pu2 pairs at 3.78 Å, none of the Pu2–Pu2 pairs at 3.81 Å, none at 4.09 Å, none at 5.69 Å and all of the Ce1–Ce2 pairs at 3.77 Å", "energy_meV_per_magnetic_atom": 0}, {"order": "Ce opposed to Pu", "energy_meV_per_magnetic_atom": 4.0}]}, "ground_state": {"method": "r²SCAN+U", "program": "dft", "energy_above_hull_meV_per_atom": 0}, "notes_on_the_results": {"notes": ["By their coarse meshes of k-points, the list's energies can be several meV off.", "The magnetic order is undecided, since the lowest states are too close to rank with confidence. One of them has a net moment of 5.6 μB per formula unit, and the values are for another. Pu spins are parallel out to 3.77 Å, and opposed in all of the Pu2–Pu2 pairs at 3.81 Å and in none at 4.11 Å. Ce spins are parallel out to 3.81 Å, and opposed in all of the Ce1–Ce1 pairs at 3.83 Å and in none of the Ce2–Ce2 pairs at 3.85 Å.", "This is the lowest state found from 46 collinear starts. The list's distances and energies, per Ce or Pu atom, are from rougher runs with fewer k-points, on the structure relaxed from parallel spins. With the two compared states relaxed and with the full k-points, this state lies 8.4 meV per Ce or Pu atom below the state that parallel spins led to. The order that is lowest in the list has no final run to set against this one, so the pattern of the opposed spins is in doubt. Some spins of a parallel start turned over by themselves, so there is no relaxed parallel state to compare with. The list leaves out further states, from −5.2 up.", "The crystal comes out as a metal with its U, which suits insulators: a U favours moments, and an order of charges or orbitals that would open a gap can be missed."]}}